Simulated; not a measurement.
{"formula": "Ba3WP4", "space_group": "Pbca", "property": "spin–orbit splittings at the band edges", "method": {"name": "r²SCAN with spin–orbit coupling", "program": "dft", "known_error": "In our tests on 11 semiconductors with no atom heavier than tellurium, r²SCAN's split-off energies were typically 5% under the measured ones (in Carrier and Wei, arXiv:cond-mat/0403409), while its gaps are usually too narrow, and its spin splittings have had only one test against measurement (Sakano et al., arXiv:1205.3005)."}, "notes": ["The bands, and so the gap, were made self-consistent with spin–orbit coupling, with no atom moved.", "The crystal has an inversion, which with time reversal keeps every level twofold, so no band's spins are split.", "Coordinates of k are in the reciprocal axes of the conventional cell."], "caution": "The crystal's structure or ground state is in some doubt; see the notes after the results.", "structure": {"cell": {"a": 11.834, "b": 13.58, "c": 12.732}, "sites": [["Ba", "8c", 0.0229, 0.1093, 0.1401], ["Ba", "8c", 0.1349, 0.6562, 0.0206], ["Ba", "8c", 0.1973, 0.102, 0.7185], ["W", "8c", 0.1906, 0.1051, 0.3999], ["P", "8c", 0.054, 0.5047, 0.8473], ["P", "8c", 0.1173, 0.2272, 0.4993], ["P", "8c", 0.1808, 0.5238, 0.5014], ["P", "8c", 0.2187, 0.6706, 0.2574]], "relaxed_in": "r²SCAN+rVV10", "starting_structure": "a guess, made by putting other elements into another crystal's structure, and relaxing or resizing it with learned potentials"}, "values": {"r²SCAN_gap_without_the_coupling_eV": 1.09, "r²SCAN_gap_with_the_coupling_eV": 1.09, "valence_top_at": "Γ", "conduction_bottom_at": "near k = (0, 0, 0.25)", "valence_spin_splitting_meV": 0, "valence_spin_splitting_coefficient_α_eV_Å": 0, "conduction_spin_splitting_meV": 0, "conduction_spin_splitting_coefficient_α_eV_Å": 0}, "ground_state": {"method": "r²SCAN+rVV10", "program": "dft", "energy_above_hull_meV_per_atom": 0, "magnetic_order": "none"}, "notes_on_the_results": {"notes": ["Without the coupling, neither edge is a threefold level that lies clear of the other bands, so no split-off energy is given.", "The remaining notes are on the crystal's structure and ground state.", "At its size, the gap in r²SCAN+rVV10 is typically 20 to 40% too narrow, by our tests, and can be under half the real one."]}, "run_times": {"this_property": ["r²SCAN single point (64 atoms, 4 k-points): 52 s on 4 vCPUs (Intel Xeon).", "r²SCAN single point (64 atoms, 24 k-points): 49 s on 16 vCPUs (Intel Xeon).", "r²SCAN single point with band energies, 2 runs (64 atoms, 4 k-points): 25 s (bands at 15 k-points) and 62 s (bands at 43 k-points) on 16 vCPUs (AMD EPYC).", "r²SCAN+SOC single point with band energies (64 atoms, 4 k-points, with a search for the band edges over many further k-points): 3.6 min on 16 vCPUs (Intel Xeon).", "Together these used 97 vCPU-minutes."]}}